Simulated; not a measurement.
{"formula": "YCl3", "space_group": "C2/m", "property": "relaxed structure and ground state", "method": {"name": "vdW-DF2", "program": "VASP 6.6.1", "in_general": "The crystal is relaxed with density functional theory in VASP, a plane-wave PAW code, using vdW-DF2, a nonlocal van der Waals functional, with spin. DFT starts from a learned potential's guess (PET-MAD or PET-OMat) where that lies near the starting structure, and from the starting structure too where the guess goes far. A few collinear magnetic orders are tried wherever a moment survives, and the relaxation keeps the starting symmetry unless such an order lowers it. All this is at 0 K, for perfectly ordered crystals, without zero-point energy, spin–orbit coupling or a Hubbard U. VASP gives the energies, forces and stresses, and our own optimiser moves the atoms and the cell, with the stress corrected for the finite cutoff."}, "structure": {"cell": {"a": 7.03, "b": 12.058, "c": 6.46, "beta": 111.36}, "sites": [["Y", "4g", 0, 0.1669, 0], ["Cl", "4i", 0.2187, 0, 0.2536], ["Cl", "8j", 0.239, 0.1782, 0.7555]], "relaxed_in": "vdW-DF2", "starting_structure": "a measured one from the Crystallography Open Database", "before_relaxation": {"space_group": "C2/m", "cell": {"a": 6.92, "b": 11.94, "c": 6.44, "beta": 111}, "sites": [["Y", "4g", 0, 0.166, 0], ["Cl", "4i", 0.211, 0, 0.247], ["Cl", "8j", 0.229, 0.179, 0.76]]}}, "values": {"volume_Å3_per_atom": 31.87, "density_g_per_cm3": 2.54, "formation_energy_eV_per_atom": -2.614, "band_gap_eV": 4.42, "least_direct_gap_eV": 4.5, "magnetic_order": "none"}, "measured": ["Measured at an unlisted temperature: a = 6.920 Å, b = 11.940 Å, c = 6.440 Å and β = 111.00° (Templeton and Carter, Journal of Physical Chemistry 58, 940, 1954; COD 1528118). The relaxed volume is 2.7% larger. In the measured cell, the relaxed fractional coordinates put every atom within 0.09 Å of its measured place."], "notes_on_the_results": {"notes": ["Relaxed YCl₃: space group C2/m, 8 atoms in the primitive cell, 31.87 Å³ per atom, 2.54 g/cm³", "Neighbours: Y has 6 Cl (4 at 2.69 and 2 at 2.70 Å) [YCl₆ octahedron, angles 83 to 93°]. Cl1 has 2 Y at 2.69 Å (97° apart). Cl2 has 2 Y at 2.69 and 2.70 Å (97° apart).", "The strongest bonds, judged by their lengths, form layers, and the shortest contact between those is Cl–Cl at 3.76 Å.", "Formation energy: −2.614 eV per atom, from hcp Y (space group P6_3/mmc) and Cl₂ molecules.", "Magnetism: no moments survive from a start with parallel spins.", "Band gap (vdW-DF2): 4.42 eV, indirect, from Γ to the zone-boundary point k = (0, 1, 0). The least direct gap is 4.50 eV, at the zone-boundary point k = (0, 1, 0). Here k is in the reciprocal axes of the conventional cell."]}, "run_times": {"this_calculation": ["VASP, vdW-DF2 single point (8 atoms, 3×3×3 k-mesh, spin-polarised, light settings): 2.9 min on 16 vCPUs (AMD EPYC).", "The learned potential PET-OMat, finite-difference Hessian to precondition DFT's relaxation, 2 runs (8 atoms): 10 to 12 s each on 4 vCPUs (AMD EPYC).", "VASP, vdW-DF2 relaxation, 2 runs (8 atoms): 8.3 min (3×3×3 k-mesh, 10 steps) and 18 min (100 k-points, 12 steps) on 16 vCPUs (AMD EPYC).", "VASP, vdW-DF2 single point with band energies (8 atoms, 36 k-points, bands at 108 k-points): 4.0 min on 16 vCPUs (Intel Xeon).", "Together these used 8.8 vCPU-hours."]}}